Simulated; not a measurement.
{"formula": "YHf2Co9", "space_group": "R-3m", "property": "magnetocrystalline anisotropy and orbital moments", "method": {"name": "r²SCAN with spin–orbit coupling, in the projected form, by second variation, summed by tetrahedra, without the spins' canting", "program": "dft", "known_error": "On 20 ferromagnetic metals in our tests, given their measured structures and orders, it had the measured easy direction for 16 and the anisotropy constant within a factor of two for 10, but another order can reverse its sign. r²SCAN has no unique form for spins that can tilt. On 60 random magnets with small cells, in the DFT code but with smearing, older PAW data and coarser k-meshes, the spin–orbit part in its multicollinear form, which we trust less, differed from the projected form's by a median of 21%, and had the other sign for 6."}, "notes": ["The anisotropy field is 2K/M, the magnetic hardness is √(K/μ₀M²), and the bound on the energy product is for a coercivity as large as that field.", "With so heavy an element, second variation can be a third off a self-consistent result.", "The anisotropy is for 0 K, and includes the dipolar energy. We haven't tested the orbital moments against measurements.", "An element's sites are numbered as they come in the structure.", "The remaining notes are on the crystal's structure and ground state.", "r²SCAN puts the magnetic metals Cr, Fe and Co too low in energy beside many of their compounds, so one that has been made can seem unstable, most of all where that element is among its competing phases.", "r²SCAN can give a metal moments that are too large, or that the real one lacks, and can choose the wrong order."], "structure": {"cell": {"a": 4.883, "c": 23.645}, "sites": [["Y", "3a", 0, 0, 0], ["Hf", "6c", 0, 0, 0.1417], ["Co", "3b", 0, 0, 0.5], ["Co", "6c", 0, 0, 0.3308], ["Co", "18h", 0.1672, 0.8328, 0.2487]], "relaxed_in": "r²SCAN", "starting_structure": "a calculated one from the Alexandria database"}, "values": {"anisotropy_constant_MJ_per_m3": 1.13, "anisotropy_energy_meV_per_magnetic_atom": 0.13, "easy_axis": "c", "direction_is_clear_of_the_k_point_error": true, "anisotropy_field_T": 3.4, "magnetic_hardness_parameter": 1.44, "bound_on_the_energy_product_kJ_per_m3": 136, "spin_magnetisation_T": 0.83, "orbital_moments_μB": {"spins along c": {"Y": -0.024, "Hf": -0.048, "Co1": 0.117, "Co2": 0.127, "Co3": 0.089}, "spins along a": {"Y": -0.017, "Hf": -0.038, "Co1": 0.088, "Co2": 0.081, "Co3": 0.091}}}, "ground_state": {"method": "r²SCAN", "program": "dft", "energy_above_hull_meV_per_atom": 30, "magnetic_order": "ferromagnetic"}, "notes_on_the_results": {"notes": ["Spin–orbit coupling is added to the collinear state by second variation. In r²SCAN the spin moments within atomic spheres are Y −0.22, Hf −0.35, Co1 1.56, Co2 1.78, Co3 1.55 μB. The magnetic atoms are taken to be those of Co1, Co2 and Co3.", "The easy axis is c. Spins at right angles to it, along a, cost 0.128 meV per magnetic atom more, so K = 1.13 MJ/m³, to within about 0.19 from the k-points and how they are summed.", "In meV per magnetic atom, the energy along a less that along c is made of +0.164 from spin–orbit coupling in second variation with smearing, −0.044 from removing the smearing and +0.008 from the dipolar fields between the atoms (without a sample's shape). Half the change in each element's spin–orbit energy is Y +0.006, Hf −0.023, Co +0.172. That splits what two elements cause together equally between them, and would add up to the first part if second order were exact.", "Orbital moments are means over a site's atoms, projected on orthogonalised (Löwdin) atomic orbitals, in second variation, and positive where parallel to the atom's spin.", "The dipolar part is summed over the spin density of the run without spin–orbit coupling. It leaves out each atom's field on itself, taking an atom to be all the points that lie nearest to it.", "In its projected form, r²SCAN sees the spin density only along the direction that is being tested, so a tilt of the spins away from that direction has no exchange field. Symmetry lets the spins cant when they lie along some of these directions. The projected form leaves out the energy of that canting, which can exceed the whole anisotropy, and reverse its sign.", "By the DFT code's own check, the state without spin–orbit coupling may be unstable. No lower one was sought, and it could have another anisotropy.", "The finest k-mesh has 6,912 points. The directions' energies are summed on it by tetrahedra, which have no smearing but converge more slowly with the k-mesh. The density, the spin and orbital moments and the elements' shares have a Gaussian smearing of 0.1 eV. The PAW data and the cutoff, of 561 eV, are the defaults of the DFT code."]}, "run_times": {"this_property": ["r²SCAN single point (12 atoms, 256 k-points, spin-polarised): 80 s on 4 vCPUs (Intel Xeon).", "NumPy and SciPy, dipolar sum over the spin density: 13 s on 4 vCPUs (Intel Xeon).", "r²SCAN single point with force-theorem magnetic anisotropy, continued from the converged state, 2 runs (12 atoms, 256 k-points, spin-polarised): 11 min (2,048-point k-mesh for the non-self-consistent bands) and 30 min (6,912-point k-mesh for the non-self-consistent bands) on 4 vCPUs (Intel Xeon).", "Together these used 2.8 vCPU-hours."]}}